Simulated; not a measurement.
{"material": "amorphous Ti₇₁La₁₇Hf₁₂ oxide", "family": "amorphous high-κ oxides", "design": {"base": "Ti", "second": "La", "second_percent": 17, "third": "Hf", "third_percent": 12, "fourth": null, "fourth_percent": 0, "nitrogen": 0}, "nominal_atomic_percent": {"Hf": 4.12, "La": 5.83, "O": 65.69, "Ti": 24.36}, "method": "One cell of this glass, which learned potentials quenched from the melt and DFT then relaxed. One cell's values scatter about the glass's. Springs kept the hot anions from pairing. So fast a quench leaves more disorder than a real glass has, and the composition may really crystallise or unmix. VASP then calculated the cells in r²SCAN+rVV10 at one k-point, without spin. A cell counts as relaxed if no force is over 0.15 eV/Å. A learned potential proposes how the ions follow a strain or a field, and directions in which it slides are pinned. That can leave one cell's modulus a fifth too high. The moduli are Voigt's averages, an upper bound. Neighbours are counted within 1.32 times the cation's usual distance to its three nearest anions, and their means are over the cations. The mean bond length averages each kind of bond's median. The formation energy is from the elements' crystals and molecules, whose runs had their own cutoff and k-meshes, with no correction. The electrons' responses are plain r²SCAN's. The spectrum is of independent electrons on a finer mesh, with the empty bands raised by HSE06's shift. Tauc's line is fitted where α is 30,000 to 200,000 per cm, and no gap is given where it ends well below the cells' lowest transitions. The index is at 633 nm, from ε∞ in a finite field, with that spectrum's dispersion.", "check_against_measurements": {"summary": "Against measurements on dense films and bulk glasses of oxides and oxynitrides, this method's mean error, and its root-mean-square error in a change, were: density 1% low and 5% (45 cases); Young's modulus 18% low and 21% (29 cases); index 1% high and 3% (34 cases); dielectric constant κ 3% low and 37% (76 cases); Tauc gap 13% low and 23% (31 cases, and 1 with no value). Over amorphous materials of all sorts, they were 1% high and 2% for 50 bond lengths, and 1% high and 13% for 53 coordination numbers. No formation energy or thermal conductivity was compared.", "properties": {"density": {"bar": "met", "least_change_taken_as_resolved": "12%"}, "Young's modulus": {"bar": "missed, with an error in a change of 21% (23% among films), against a bar of 11% and 64% for predicting no change", "least_change_taken_as_resolved": "26%"}, "refractive index": {"bar": "missed, with an error in a change of 4.1% among films, against a bar of 3.5% and 19% for predicting no change", "least_change_taken_as_resolved": "7%"}, "dielectric constant κ": {"bar": "missed, with an error in a change of 37% (45% among films), against a bar of 15% and 90% for predicting no change", "least_change_taken_as_resolved": "57%"}, "Tauc gap": {"bar": "missed, with an error in a change of 23%, against a bar of 9% and 39% for predicting no change", "least_change_taken_as_resolved": "26%"}, "mean bond length": {"bar": "missed, with an error in a change of 2.7% among films, against a bar of 2% and 22% for predicting no change", "least_change_taken_as_resolved": "4%"}, "mean coordination number": {"bar": "missed, with an error in a change of 13% (15% among films), against a bar of 10% and 69% for predicting no change", "least_change_taken_as_resolved": "17%"}}}, "atoms_in_the_cell": {"Hf": 4, "La": 6, "O": 67, "Ti": 25}, "density_g_per_cm3": 5.213, "youngs_modulus_gpa": 116.908, "mean_coordination": 6.314, "mean_bond_length_angstrom": 2.098, "formation_energy_ev_per_atom": -3.464, "static_dielectric_constant": 28.704, "refractive_index": 2.313, "tauc_gap_ev": 4.108, "bulk_modulus_gpa": 116.084, "shear_modulus_gpa": 43.88, "electronic_dielectric_constant": 5.075, "hse06_gap_between_levels_at_gamma_ev": 4.127, "failures": [], "structure_from_the_learned_potential": {"cubic_cell_side_angstrom": 10.688, "positions_angstrom": {"Hf": [[1.425, 4.615, 1.286], [3.76, 7.983, 3.73], [3.884, 4.372, 9.149], [0.231, 8.253, 8.96]], "La": [[3.4, 4.611, 5.086], [10.625, 1.474, 7.258], [7.252, 9.659, 9.239], [5.246, 1.014, 3.68], [0.03, 0.524, 0.59], [6.818, 6.107, 3.998]], "O": [[8.475, 0.618, 0.0], [3.213, 8.448, 1.499], [4.685, 5.678, 0.059], [6.691, 5.039, 1.532], [6.204, 2.056, 7.854], [1.924, 4.144, 9.935], [5.477, 5.488, 5.926], [7.231, 3.035, 10.273], [8.213, 4.168, 4.463], [4.494, 0.842, 6.007], [6.0, 0.077, 0.294], [2.532, 2.125, 4.512], [0.136, 3.914, 7.391], [10.612, 5.55, 5.332], [8.837, 7.179, 4.184], [4.403, 10.659, 8.523], [4.565, 6.228, 3.152], [3.789, 0.553, 1.76], [0.577, 8.796, 0.274], [8.652, 0.422, 7.828], [9.229, 7.993, 7.659], [10.423, 6.905, 2.097], [9.229, 9.418, 2.255], [5.876, 4.743, 8.484], [3.32, 3.839, 1.391], [2.061, 6.441, 0.666], [0.722, 0.331, 5.163], [9.034, 8.414, 10.138], [7.166, 7.673, 1.609], [10.178, 2.769, 4.923], [0.03, 8.442, 4.978], [8.864, 4.368, 9.265], [7.19, 7.482, 6.063], [2.908, 9.456, 6.754], [0.607, 10.205, 8.581], [4.949, 7.882, 7.585], [7.311, 1.66, 4.967], [10.683, 2.259, 9.482], [7.346, 1.02, 2.641], [5.109, 3.659, 3.71], [3.236, 6.231, 8.662], [1.117, 7.478, 7.324], [3.715, 3.531, 7.306], [8.383, 3.051, 1.944], [2.36, 0.612, 10.353], [3.134, 10.05, 4.138], [8.084, 5.393, 7.266], [8.767, 9.98, 5.114], [8.36, 6.105, 0.165], [10.076, 1.221, 3.061], [1.244, 4.221, 3.308], [0.981, 9.695, 2.678], [3.17, 6.905, 5.565], [1.487, 2.21, 1.68], [5.335, 9.307, 2.699], [2.566, 8.523, 9.278], [10.552, 6.222, 9.269], [6.946, 7.057, 9.118], [2.38, 1.185, 7.482], [10.3, 4.246, 0.608], [5.112, 8.725, 5.066], [5.361, 2.47, 1.398], [8.434, 2.859, 7.02], [6.59, 10.126, 6.971], [1.83, 7.189, 3.422], [5.146, 8.165, 10.602], [4.091, 2.42, 9.678]], "Ti": [[8.515, 2.335, 3.682], [6.435, 6.629, 0.286], [4.918, 9.483, 6.637], [8.389, 4.235, 0.537], [4.252, 1.712, 7.734], [2.542, 0.283, 5.475], [2.521, 10.397, 8.77], [9.005, 7.955, 1.283], [9.425, 4.27, 5.912], [7.317, 3.609, 8.378], [8.766, 6.338, 8.872], [1.361, 8.138, 1.756], [4.72, 9.663, 1.145], [0.047, 6.847, 4.08], [5.053, 4.165, 1.986], [6.219, 6.438, 7.225], [7.402, 1.11, 6.738], [2.838, 7.54, 7.241], [8.865, 8.309, 5.774], [0.163, 4.019, 9.217], [0.993, 2.414, 3.582], [3.32, 1.936, 0.719], [3.469, 7.197, 10.377], [7.159, 1.463, 0.865], [10.262, 10.097, 3.854]]}}, "structure_relaxed_by_dft": {"cubic_cell_side_angstrom": 10.672, "positions_angstrom": {"Hf": [[1.417, 4.645, 1.292], [3.757, 7.967, 3.704], [3.878, 4.372, 9.126], [0.225, 8.253, 8.952]], "La": [[3.406, 4.578, 5.085], [10.602, 1.458, 7.246], [7.193, 9.649, 9.234], [5.226, 1.061, 3.675], [0.029, 0.525, 0.588], [6.796, 6.09, 4.001]], "O": [[8.44, 0.591, 0.019], [3.2, 8.454, 1.507], [4.675, 5.669, 0.056], [6.689, 5.035, 1.513], [6.187, 2.055, 7.822], [1.924, 4.147, 9.936], [5.473, 5.471, 5.91], [7.226, 3.02, 10.231], [8.202, 4.147, 4.454], [4.488, 0.822, 5.991], [5.955, 0.106, 0.283], [2.544, 2.123, 4.505], [0.134, 3.904, 7.391], [10.598, 5.542, 5.346], [8.832, 7.158, 4.179], [4.401, 10.644, 8.524], [4.563, 6.215, 3.103], [3.765, 0.568, 1.776], [0.541, 8.779, 0.287], [8.627, 0.402, 7.836], [9.225, 7.963, 7.644], [10.417, 6.876, 2.087], [9.215, 9.39, 2.277], [5.862, 4.741, 8.466], [3.305, 3.854, 1.409], [2.065, 6.455, 0.67], [0.731, 0.329, 5.15], [9.003, 8.396, 10.102], [7.161, 7.681, 1.582], [10.174, 2.77, 4.927], [0.039, 8.426, 4.958], [8.86, 4.364, 9.256], [7.203, 7.454, 6.073], [2.914, 9.436, 6.755], [0.606, 10.2, 8.581], [4.94, 7.867, 7.571], [7.315, 1.649, 4.967], [10.663, 2.248, 9.477], [7.32, 1.042, 2.637], [5.116, 3.659, 3.707], [3.232, 6.226, 8.65], [1.103, 7.464, 7.312], [3.709, 3.526, 7.294], [8.385, 3.043, 1.926], [2.368, 0.613, 10.339], [3.132, 10.001, 4.145], [8.071, 5.356, 7.264], [8.761, 9.963, 5.117], [8.357, 6.1, 0.165], [10.06, 1.224, 3.065], [1.235, 4.229, 3.312], [0.986, 9.703, 2.668], [3.155, 6.889, 5.547], [1.489, 2.217, 1.685], [5.325, 9.309, 2.692], [2.546, 8.514, 9.274], [10.539, 6.22, 9.274], [6.936, 7.042, 9.103], [2.379, 1.18, 7.464], [10.286, 4.249, 0.609], [5.152, 8.631, 5.032], [5.335, 2.488, 1.383], [8.426, 2.839, 7.016], [6.567, 10.097, 6.958], [1.826, 7.179, 3.409], [5.131, 8.163, 10.592], [4.084, 2.421, 9.66]], "Ti": [[8.497, 2.34, 3.671], [6.423, 6.622, 0.274], [4.915, 9.44, 6.572], [8.382, 4.23, 0.528], [4.257, 1.704, 7.736], [2.543, 0.281, 5.468], [2.519, 10.385, 8.762], [9.008, 7.942, 1.265], [9.424, 4.25, 5.912], [7.31, 3.607, 8.353], [8.764, 6.325, 8.863], [1.35, 8.134, 1.767], [4.692, 9.671, 1.149], [0.046, 6.818, 4.075], [5.037, 4.189, 1.981], [6.208, 6.427, 7.218], [7.392, 1.09, 6.726], [2.822, 7.522, 7.224], [8.873, 8.286, 5.77], [0.169, 4.002, 9.216], [1.001, 2.415, 3.566], [3.315, 1.955, 0.722], [3.466, 7.199, 10.357], [7.133, 1.475, 0.851], [10.24, 10.081, 3.844]]}}, "run_times": ["melt and quench on the learned potential PET-MAD-S 1.6 (with VASP's single points, to correct its pressure), 6 runs (99 to 102 atoms): 6,630 to 6,912 s each on 4 vCPUs (AMD EPYC).", "r²SCAN+rVV10 relaxation in VASP, 6 runs (99 to 102 atoms): 363 to 820 s each on 16 vCPUs (AMD EPYC, Intel Xeon).", "r²SCAN response to a field in VASP, 4 runs (99 to 102 atoms): 2,163 to 3,862 s each on 16 vCPUs (AMD EPYC).", "r²SCAN response to a field in VASP (again, by damped steps, as the Born charges had missed their sum rule) (99 atoms): 2,933 s on 16 vCPUs (AMD EPYC).", "r²SCAN+rVV10 force constants in VASP, 4 runs (99 to 102 atoms): 861 to 1,384 s each on 16 vCPUs (AMD EPYC, Intel Xeon).", "r²SCAN+rVV10 elastic constants in VASP, 6 runs (99 to 102 atoms): 1,147 to 2,118 s each on 16 vCPUs (AMD EPYC, Intel Xeon).", "HSE06 levels in VASP, 4 runs (99 to 102 atoms): 240 to 714 s each on 16 vCPUs (AMD EPYC, Intel Xeon).", "r²SCAN optical spectrum in VASP, 4 runs (99 to 102 atoms): 743 to 1,275 s each on 16 vCPUs (AMD EPYC, Intel Xeon)."]}